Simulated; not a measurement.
{"formula": "KYBeF6", "space_group": "P2_1/m", "property": "lattice thermal conductivity", "of": {"temperature_K": 300}, "method": {"name": "the phonons' Boltzmann equation with three-phonon, four-phonon and isotope scattering, and wave-like tunnelling between branches, on forces from r²SCAN", "program": "The DFT code, and phono3py 4.13, with our own scripts for the force constants, the four-phonon rates and the isotopes' scattering", "known_error": "In our test of r²SCAN near 300 K on 7 crystals with such strongly damped phonons, it was typically a factor of 1.4 from the measured value, and mostly too low. Our first tests had four-phonon rates from the quartic constants alone. With this record's method, on r²SCAN's or r²SCAN+rVV10's forces from the DFT code, 68 crystals' conductivities near 300 K lay a median of 12% above their measured values, and missed them by a factor of 1.3 on average. Most of those have no molecular ion."}, "notes": ["The crystal is taken as perfectly ordered, and any mixing of its elements on one kind of site, as in a solid solution, would usually lower the conductivity, and greatly if their masses differ widely.", "The conductivity is a mean over directions, for the perfect lattice as it is at 0 K, whether or not that survives to this temperature.", "The force constants were fitted to the forces in 78 randomly displaced supercells, with Born charges found by perturbation theory with r²SCAN.", "The strongest bonds set the cubic forces' share, which says little of a loosely held atom.", "The carriers' medians are weighted by the heat that each mode carries, and that of the free path needn't be the product of the other two. These medians follow whichever modes still carry the heat, so more scattering can raise them.", "Branches are counted from the lowest at each wavevector.", "The phonons' mesh has 441 wavevectors, and a listed mode's share of the heat is that of all its equivalent wavevectors together. The modes nearest Γ also stand for the longer waves that the mesh misses, so their shares, and those of the lowest frequencies, depend on the mesh. The four-phonon rates are sampled at random, so the lifetime and share of a mode that is scattered mostly that way can be far off.", "Tunnelling between branches is in the conductivity, and is left out of the shares of the heat and of the medians.", "An element's sites are numbered in the order in which the structure lists them.", "Wavevectors q are in the reciprocal axes of the conventional cell.", "The remaining notes are on the crystal's structure and ground state.", "The gap of a halide in r²SCAN is typically 25 to 35% too narrow, by our tests."], "caution": "Some of these results are doubtful; see the notes after them.", "values": {"conductivity_W_per_m_K": 1.4, "conductivity_by_axis_W_per_m_K": {"a": 1.3, "b": 1.8, "c": 1.1}, "isotopically_pure_conductivity_W_per_m_K": 1.4, "conductivity_in_100_nm_grains_W_per_m_K": 1.3, "conductivity_by_axis_within_one_100_nm_grain_W_per_m_K": {"a": 1.2, "b": 1.7, "c": 1.1}, "frequency_below_which_heat_is_carried_in_100_nm_grains_cm-1": {"50%": 77, "90%": 349}, "percent_of_heat_by_the_lowest_three_branches_in_100_nm_grains": 48, "lattice_thermal_diffusivity_mm2_per_s": 0.55, "isochoric_heat_capacity_MJ_per_m3_K": 2.56, "heat_carriers": {"median_free_path_nm": 2.5, "median_speed_km_per_s": 2.3, "median_lifetime_ps": 1.1, "percent_of_heat_capacity_that_carries_half_the_heat": 2.2}, "frequency_below_which_heat_is_carried_cm-1": {"50%": 69, "90%": 337}, "percent_of_heat_by_frequency_cm-1": {"0 to 50": 36, "50 to 100": 24, "100 to 150": 9, "150 to 200": 6, "200 to 250": 7, "250 to 300": 5, "300 to 350": 4, "350 to 400": 3, "400 to 450": 2, "over 450": 4}, "percent_of_heat_by_branch": {"1": 14, "2": 23, "3": 15, "4": 4, "5": 3, "6": 1, "7 to 54": 40}, "modes_that_carry_the_most_heat": [{"branch": 3, "at": "q = (0, 0, 1/7)", "equivalent_wavevectors": 2, "frequency_cm-1": 34, "speed_km_per_s": 4.6, "lifetime_ps": 9.3, "percent_of_heat": 3.2}, {"branch": 3, "at": "q = (0, 1/9, 0)", "equivalent_wavevectors": 2, "frequency_cm-1": 37, "speed_km_per_s": 5.7, "lifetime_ps": 6.8, "percent_of_heat": 3.0}, {"branch": 3, "at": "q = (1/7, 0, 0)", "equivalent_wavevectors": 2, "frequency_cm-1": 37, "speed_km_per_s": 4.5, "lifetime_ps": 7.0, "percent_of_heat": 2.4}, {"branch": 2, "at": "q = (0, 1/9, 0)", "equivalent_wavevectors": 2, "frequency_cm-1": 23, "speed_km_per_s": 3.6, "lifetime_ps": 10, "percent_of_heat": 1.8}, {"branch": 1, "at": "q = (1/7, 0, −1/7)", "equivalent_wavevectors": 2, "frequency_cm-1": 21, "speed_km_per_s": 2.3, "lifetime_ps": 19, "percent_of_heat": 1.8}, {"branch": 3, "at": "q = (1/7, 0, −1/7)", "equivalent_wavevectors": 2, "frequency_cm-1": 41, "speed_km_per_s": 4.5, "lifetime_ps": 4.0, "percent_of_heat": 1.4}, {"branch": 1, "at": "q = (0, 0, 1/7)", "equivalent_wavevectors": 2, "frequency_cm-1": 22, "speed_km_per_s": 3.3, "lifetime_ps": 7.8, "percent_of_heat": 1.4}, {"branch": 2, "at": "q = (1/7, 1/9, 0)", "equivalent_wavevectors": 4, "frequency_cm-1": 33, "speed_km_per_s": 3.2, "lifetime_ps": 4.8, "percent_of_heat": 1.4}], "heat_capacity_weighted_anharmonic_linewidth_percent_of_frequency": 5.4, "cubic_forces_at_classical_thermal_displacements_percent_of_harmonic": 18, "four_phonon_percent_of_heat_carrying_phonons_scattering": 21, "tunnelling_percent_of_conductivity": 35}, "structure": {"cell": {"a": 6.309, "b": 5.821, "c": 6.959, "beta": 112.8}, "sites": [["K", "2e", 0.0693, 0.25, 0.2073], ["Y", "2e", 0.3862, 0.25, 0.8203], ["Be", "2e", 0.7661, 0.25, 0.535], ["F", "2e", 0.5486, 0.25, 0.5815], ["F", "2e", 0.9845, 0.25, 0.7409], ["F", "4f", 0.2279, 0.5365, 0.5962], ["F", "4f", 0.319, 0.5019, 0.038]], "relaxed_in": "r²SCAN", "starting_structure": "a calculated one from the Materials Project"}, "ground_state": {"method": "r²SCAN", "program": "dft", "energy_above_hull_meV_per_atom": 0, "magnetic_order": "none"}, "notes_on_the_results": {"notes": ["The isotopes' scattering is by Tamura's formula, with each atom's density of modes from our own sum over 18,518 wavevectors, in place of phono3py's widths.", "The four-phonon rates are our own sum of the golden rule. Beside the quartic constants, their amplitude has the cubic ones in second order, which cancel much of the quartic term where stiff bonds swing.", "Resonances, which the three-phonon rates already count, are subtracted from the four-phonon ones, and a rate that then falls below zero is set to zero.", "The conductivity would be 20% higher without four-phonon scattering, and 1% lower in the relaxation-time approximation.", "Our own correction for the longest sound waves, which phono3py's mesh samples poorly, gives 7% of the conductivity.", "The grains' walls are taken to scatter every phonon. The conductivity in grains includes 0.48 W/(m K) of tunnelling, which was calculated again with the walls' scattering added to the modes' widths. The values by axis within one grain include tunnelling.", "Tunnelling isn't calculated again for the mean values without four-phonon scattering and with one isotope of each element, but is held at 0.48 W/(m K).", "By the fitted force constants, the lowest optical mode at Γ is 60 cm⁻¹, with 91% of its kinetic energy on F (66% on F3 and 21% on F4); and the lowest mode of the waves that double the cell, at q = (0, 0, 1/2), is 20 cm⁻¹, with 93% of its kinetic energy on F (68% on F3 and 14% on F1). Under 40 cm⁻¹ the fit can be off by tens of cm⁻¹, and can hide a weak instability. A mode can be low because its atoms are heavy, so these shares needn't show which atom is held most loosely.", "At 300 K its phonons are strongly damped. Heat then also shifts their frequencies, which is left out, and can change the value by a third or more.", "In its harmonic spectrum, by frozen waves, a mode at Γ or on the zone's boundary is too soft, beside the calculation's noise, to be sure of its frequency or that it's real."]}, "run_times": {"this_property": ["Drawing of randomly displaced supercells: 2 s on 4 vCPUs (Intel Xeon).", "r²SCAN single point, 82 runs: from 11 s (72 atoms, 4 k-points) to 2.3 min (90 atoms, 6 k-points) on 4 vCPUs, summing to 42 min.", "r²SCAN DFPT permittivity and Born charges with their ground state (18 atoms, 36 k-points, further k-points of its own for the field's response): 17 s on 4 vCPUs (AMD EPYC 9R45).", "phono3py and our own script, phonon Boltzmann transport with three-phonon scattering and randomly sampled four-phonon processes, after a fit of force constants to given forces (18 atoms, 441 three-phonon q-points): 15 min on 16 vCPUs (AMD EPYC).", "Together these used 6.8 vCPU-hours."]}}